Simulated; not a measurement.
{"formula": "Ga(NH3)F3", "space_group": "Aem2", "property": "shifts of the vibrations at Γ with pressure", "method": {"name": "harmonic modes at Γ, from force constants by displacements in r²SCAN+rVV10, in cells with 2% less and more volume, with the shape and atoms relaxed", "program": "The DFT code, with our own scripts for the modes and their slopes", "known_error": "In our tests on 14 insulators without moments, half of 62 measured slopes, all under 10 cm⁻¹ per GPa, were met within 0.4, and nine in ten within 1.1."}, "notes": ["A Grüneisen parameter is −d ln ν/d ln V, and a slope is that times the frequency over the bulk modulus, both at zero pressure and 0 K.", "A line whose frequency is imaginary or zero is given no shift.", "In our tests, two codes' Grüneisen parameters differed by up to 0.15 for lines above 170 cm⁻¹, and mostly by up to 0.4 for those from 90 to 150, and none under 90 was compared. For a line near 90 cm⁻¹ that pressure softens fast, they were −5.9 and −4.4.", "Polar modes are taken at their transverse frequencies.", "A negative frequency is an imaginary one.", "The remaining notes are on the crystal's structure and ground state.", "The gap in r²SCAN+rVV10 is typically 20 to 30% too narrow, by our tests."], "caution": "Some of these results are doubtful; see the notes after them.", "structure": {"cell": {"a": 5.416, "b": 5.428, "c": 9.566}, "sites": [["Ga", "4c", 0.2514, 0.25, 0], ["N", "4c", 0.2022, 0.25, 0.2038], ["H", "4c", 0.0198, 0.25, 0.2319], ["H", "8d", 0.2813, 0.0981, 0.2481], ["F", "4a", 0, 0, 0.4765], ["F", "4b", 0.5, 0, 0.0175], ["F", "4c", 0.2951, 0.25, 0.8087]], "relaxed_in": "r²SCAN+rVV10", "starting_structure": "a measured one from the Crystallography Open Database"}, "values": {"highest_mode_slope_cm-1_per_GPa": 2.2, "highest_mode_gruneisen_parameter": 0.03, "least_gruneisen_parameter_of_modes_from_50_cm-1": -0.2, "modes": [{"frequency_cm-1": -57, "symmetry": "B2", "allowed_in": "Raman and infrared", "gruneisen_parameter": null, "slope_cm-1_per_GPa": null, "kinetic_energy_and_motion": "F 100%"}, {"frequency_cm-1": 95, "symmetry": "A1", "allowed_in": "Raman and infrared", "gruneisen_parameter": 0.7, "slope_cm-1_per_GPa": 1.2, "kinetic_energy_and_motion": "F 81%, N 15%"}, {"frequency_cm-1": 126, "symmetry": "A2", "allowed_in": "Raman", "gruneisen_parameter": 2.5, "slope_cm-1_per_GPa": 5.8, "kinetic_energy_and_motion": "F 83%"}, {"frequency_cm-1": 152, "symmetry": "B1", "allowed_in": "Raman and infrared", "gruneisen_parameter": -0.2, "slope_cm-1_per_GPa": -0.6, "kinetic_energy_and_motion": "F 58%, N 23%"}, {"frequency_cm-1": 155, "symmetry": "B2", "allowed_in": "Raman and infrared", "gruneisen_parameter": 0.3, "slope_cm-1_per_GPa": 1.0, "kinetic_energy_and_motion": "F 49%, N 30%"}, {"frequency_cm-1": 156, "symmetry": "A2", "allowed_in": "Raman", "gruneisen_parameter": 0.7, "slope_cm-1_per_GPa": 1.9, "kinetic_energy_and_motion": "H 35%, F 32%, N 32%"}, {"frequency_cm-1": 165, "symmetry": "B1", "allowed_in": "Raman and infrared", "gruneisen_parameter": 0.3, "slope_cm-1_per_GPa": 0.8, "kinetic_energy_and_motion": "Ga 66%, F 18%"}, {"frequency_cm-1": 184, "symmetry": "B2", "allowed_in": "Raman and infrared", "gruneisen_parameter": 0.08, "slope_cm-1_per_GPa": 0.3, "kinetic_energy_and_motion": "F 56%, Ga 28%"}, {"frequency_cm-1": 193, "symmetry": "A2", "allowed_in": "Raman", "gruneisen_parameter": 0.57, "slope_cm-1_per_GPa": 2.1, "kinetic_energy_and_motion": "F 86%"}, {"frequency_cm-1": 195, "symmetry": "B1", "allowed_in": "Raman and infrared", "gruneisen_parameter": 0.19, "slope_cm-1_per_GPa": 0.7, "kinetic_energy_and_motion": "F 55%, Ga 37%"}, {"frequency_cm-1": 223, "symmetry": "B2", "allowed_in": "Raman and infrared", "gruneisen_parameter": 1.97, "slope_cm-1_per_GPa": 8.2, "kinetic_energy_and_motion": "F 58%, H 20%, N 15%"}, {"frequency_cm-1": 242, "symmetry": "A1", "allowed_in": "Raman and infrared", "gruneisen_parameter": 0.62, "slope_cm-1_per_GPa": 2.8, "kinetic_energy_and_motion": "F 57%, Ga 39%"}, {"frequency_cm-1": 264, "symmetry": "A2", "allowed_in": "Raman", "gruneisen_parameter": 0.81, "slope_cm-1_per_GPa": 4.0, "kinetic_energy_and_motion": "F 51%, Ga 32%, H 16%"}, {"frequency_cm-1": 267, "symmetry": "B1", "allowed_in": "Raman and infrared", "gruneisen_parameter": 0.69, "slope_cm-1_per_GPa": 3.4, "kinetic_energy_and_motion": "F 85%"}, {"frequency_cm-1": 273, "symmetry": "A1", "allowed_in": "Raman and infrared", "gruneisen_parameter": 0.48, "slope_cm-1_per_GPa": 2.4, "kinetic_energy_and_motion": "F 80%, Ga 15%"}, {"frequency_cm-1": 279, "symmetry": "B1", "allowed_in": "Raman and infrared", "gruneisen_parameter": 1.34, "slope_cm-1_per_GPa": 6.9, "kinetic_energy_and_motion": "F 69%, N 23%"}, {"frequency_cm-1": 282, "symmetry": "A1", "allowed_in": "Raman and infrared", "gruneisen_parameter": 1.2, "slope_cm-1_per_GPa": 6.3, "kinetic_energy_and_motion": "N 57%, F 22%, H 19%; shifts NH₃ groups"}, {"frequency_cm-1": 312, "symmetry": "A2", "allowed_in": "Raman", "gruneisen_parameter": 0.63, "slope_cm-1_per_GPa": 3.7, "kinetic_energy_and_motion": "Ga 57%, F 35%"}, {"frequency_cm-1": 321, "symmetry": "A1", "allowed_in": "Raman and infrared", "gruneisen_parameter": 0.64, "slope_cm-1_per_GPa": 3.8, "kinetic_energy_and_motion": "Ga 66%, F 32%"}, {"frequency_cm-1": 336, "symmetry": "A2", "allowed_in": "Raman", "gruneisen_parameter": 0.5, "slope_cm-1_per_GPa": 3.1, "kinetic_energy_and_motion": "H 55%, N 32%"}, {"frequency_cm-1": 359, "symmetry": "B2", "allowed_in": "Raman and infrared", "gruneisen_parameter": 0.87, "slope_cm-1_per_GPa": 5.8, "kinetic_energy_and_motion": "H 84%; turns NH₃ groups"}, {"frequency_cm-1": 415, "symmetry": "B2", "allowed_in": "Raman and infrared", "gruneisen_parameter": 1.32, "slope_cm-1_per_GPa": 10.2, "kinetic_energy_and_motion": "F 99%; stretches Ga–F"}, {"frequency_cm-1": 416, "symmetry": "B1", "allowed_in": "Raman and infrared", "gruneisen_parameter": 0.82, "slope_cm-1_per_GPa": 6.4, "kinetic_energy_and_motion": "F 67%, N 26%; stretches Ga–F"}, {"frequency_cm-1": 499, "symmetry": "A1", "allowed_in": "Raman and infrared", "gruneisen_parameter": 0.33, "slope_cm-1_per_GPa": 3.0, "kinetic_energy_and_motion": "F 71%, N 24%; stretches Ga–F"}, {"frequency_cm-1": 512, "symmetry": "B2", "allowed_in": "Raman and infrared", "gruneisen_parameter": 1.19, "slope_cm-1_per_GPa": 11.4, "kinetic_energy_and_motion": "F 89%; stretches Ga–F"}, {"frequency_cm-1": 513, "symmetry": "B1", "allowed_in": "Raman and infrared", "gruneisen_parameter": 1.11, "slope_cm-1_per_GPa": 10.6, "kinetic_energy_and_motion": "F 87%; stretches Ga–F"}, {"frequency_cm-1": 548, "symmetry": "B1", "allowed_in": "Raman and infrared", "gruneisen_parameter": 0.72, "slope_cm-1_per_GPa": 7.3, "kinetic_energy_and_motion": "N 38%, F 27%, Ga 27%; stretches Ga–N and Ga–F"}, {"frequency_cm-1": 551, "symmetry": "A1", "allowed_in": "Raman and infrared", "gruneisen_parameter": 0.84, "slope_cm-1_per_GPa": 8.7, "kinetic_energy_and_motion": "N 47%, Ga 26%, F 16%; shifts NH₃ groups"}, {"frequency_cm-1": 618, "symmetry": "B1", "allowed_in": "Raman and infrared", "gruneisen_parameter": 0.71, "slope_cm-1_per_GPa": 8.2, "kinetic_energy_and_motion": "F 93%; stretches Ga–F"}, {"frequency_cm-1": 796, "symmetry": "B2", "allowed_in": "Raman and infrared", "gruneisen_parameter": 0.33, "slope_cm-1_per_GPa": 4.9, "kinetic_energy_and_motion": "H 83%, N 15%; turns NH₃ groups"}, {"frequency_cm-1": 808, "symmetry": "B1", "allowed_in": "Raman and infrared", "gruneisen_parameter": 0.64, "slope_cm-1_per_GPa": 9.7, "kinetic_energy_and_motion": "H 83%; turns NH₃ groups"}, {"frequency_cm-1": 820, "symmetry": "A1", "allowed_in": "Raman and infrared", "gruneisen_parameter": 0.6, "slope_cm-1_per_GPa": 9.2, "kinetic_energy_and_motion": "H 86%; turns NH₃ groups"}, {"frequency_cm-1": 847, "symmetry": "A2", "allowed_in": "Raman", "gruneisen_parameter": 0.37, "slope_cm-1_per_GPa": 5.9, "kinetic_energy_and_motion": "H 85%; turns NH₃ groups"}, {"frequency_cm-1": 1346, "symmetry": "B1", "allowed_in": "Raman and infrared", "gruneisen_parameter": -0.06, "slope_cm-1_per_GPa": -1.6, "kinetic_energy_and_motion": "H 84%, N 16%; bends NH₃ groups"}, {"frequency_cm-1": 1379, "symmetry": "A1", "allowed_in": "Raman and infrared", "gruneisen_parameter": -0.07, "slope_cm-1_per_GPa": -1.8, "kinetic_energy_and_motion": "H 86%; bends NH₃ groups"}, {"frequency_cm-1": 1619, "symmetry": "A1", "allowed_in": "Raman and infrared", "gruneisen_parameter": -0.04, "slope_cm-1_per_GPa": -1.1, "kinetic_energy_and_motion": "H 96%; bends NH₃ groups"}, {"frequency_cm-1": 1626, "symmetry": "B2", "allowed_in": "Raman and infrared", "gruneisen_parameter": -0.02, "slope_cm-1_per_GPa": -0.6, "kinetic_energy_and_motion": "H 96%; bends NH₃ groups"}, {"frequency_cm-1": 1644, "symmetry": "B1", "allowed_in": "Raman and infrared", "gruneisen_parameter": -0.01, "slope_cm-1_per_GPa": -0.2, "kinetic_energy_and_motion": "H 95%; bends NH₃ groups"}, {"frequency_cm-1": 1706, "symmetry": "A2", "allowed_in": "Raman", "gruneisen_parameter": 0.01, "slope_cm-1_per_GPa": 0.4, "kinetic_energy_and_motion": "H 96%; bends NH₃ groups"}, {"frequency_cm-1": 3342, "symmetry": "B1", "allowed_in": "Raman and infrared", "gruneisen_parameter": 0.01, "slope_cm-1_per_GPa": 0.4, "kinetic_energy_and_motion": "H 97%; stretches N–H symmetrically"}, {"frequency_cm-1": 3356, "symmetry": "A1", "allowed_in": "Raman and infrared", "gruneisen_parameter": 0.02, "slope_cm-1_per_GPa": 1.2, "kinetic_energy_and_motion": "H 96%; stretches N–H"}, {"frequency_cm-1": 3424, "symmetry": "A1", "allowed_in": "Raman and infrared", "gruneisen_parameter": 0.04, "slope_cm-1_per_GPa": 2.3, "kinetic_energy_and_motion": "H 93%; stretches N–H"}, {"frequency_cm-1": 3446, "symmetry": "B1", "allowed_in": "Raman and infrared", "gruneisen_parameter": 0.05, "slope_cm-1_per_GPa": 3.5, "kinetic_energy_and_motion": "H 93%; stretches N–H antisymmetrically"}, {"frequency_cm-1": 3452, "symmetry": "B2", "allowed_in": "Raman and infrared", "gruneisen_parameter": 0.03, "slope_cm-1_per_GPa": 2.2, "kinetic_energy_and_motion": "H 92%; stretches N–H antisymmetrically"}, {"frequency_cm-1": 3458, "symmetry": "A2", "allowed_in": "Raman", "gruneisen_parameter": 0.03, "slope_cm-1_per_GPa": 2.2, "kinetic_energy_and_motion": "H 92%; stretches N–H antisymmetrically"}], "bulk_modulus_GPa": 54, "percent_change_of_axes_for_1_percent_of_volume": {"a": 0.19, "b": 0.15, "c": 0.66}}, "ground_state": {"method": "r²SCAN+rVV10", "program": "dft", "energy_above_hull_meV_per_atom": 0, "magnetic_order": "none"}, "notes_on_the_results": {"notes": ["The lowest frequency is too near zero to tell whether the crystal would distort, since for such a vibration a real one under 60 cm⁻¹ can't be told from an imaginary one.", "Its harmonic spectrum, by frozen waves, has a mode of 57i cm⁻¹ at Γ, so the crystal may distort at 0 K, and all of this is for the undistorted structure."]}, "run_times": {"this_property": ["r²SCAN+rVV10 relaxation in a fixed cell, 6 runs (16 atoms, 256 k-points): from 8 s (1 step) to 30 s (6 steps) on 16 vCPUs (AMD EPYC), summing to 1.7 min.", "r²SCAN+rVV10 finite-difference Γ-point phonons with their ground state, 3 runs (16 atoms, 72 k-points): 44 s to 2.3 min each on 16 vCPUs, summing to 4.5 min.", "Together these used 1.7 vCPU-hours."]}}